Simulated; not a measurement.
{"formula": "C14H8Fe2N2O8Se2", "space_group": "P2_1", "property": "relaxed structure and formation energy", "method": {"name": "r²SCAN+rVV10", "program": "dft", "known_error": "On molecular and organic crystals with hydrogen in our tests, none with a Hubbard U, it put 14 formation energies 0.1 eV per atom below their measured enthalpies, and made volumes 5% too small, on average. Its competing phases and elements may have used any of our builds. Put on one zero, their energies agreed within 0.13 meV per atom in nine of ten, but about one magnetic run in fifty ended in another state."}, "notes": ["The hull is built from a list of measured and predicted phases of these elements, in the same method. Most of those were relaxed by a learned potential and then loosely by DFT, which in a few left the potential's cell as it was.", "In our tests the cohesive energies of 22 transition metals missed by 0.4 eV per atom on average, and a compound carries its elements' errors in proportion.", "The formation energy leaves out zero-point energy, which matters with so much hydrogen.", "The cohesive energy is relative to free atoms, and not to free molecules.", "An organic compound can lie far above the hull and still keep, since its bonds change only over high barriers.", "The groups are judged by their atoms' distances, and leave out bonds to metals.", "A label such as N1 counts that element's sites, in the structure's order.", "Our list of phases has no other structure of this formula, so none was compared."], "caution": "Some of these results are doubtful; see the notes after them.", "structure": {"cell": {"a": 7.444, "b": 10.289, "c": 11.78, "beta": 104.1}, "sites": [["N", "2a", -0.0034, -0.0016, 0.1406], ["N", "2a", 0.3916, 0.192, 0.8815], ["H", "2a", 0.0147, 0.123, 0.0035], ["H", "2a", 0.0998, 0.3779, 0.7438], ["H", "2a", 0.0809, 0.7633, 0.2375], ["H", "2a", 0.1877, 0.638, 0.9424], ["H", "2a", 0.2519, 0.5038, 0.8097], ["H", "2a", 0.2659, 0.0627, 0.0346], ["H", "2a", 0.3466, 0.6314, 0.2262], ["H", "2a", 0.4713, 0.4264, 0.9769], ["Fe", "2a", 0.1001, 0.8028, 0.6786], ["Fe", "2a", 0.2293, 0.2175, 0.3698], ["C", "2a", 0.0392, 0.619, 0.9188], ["C", "2a", 0.0477, 0.9698, 0.6812], ["C", "2a", 0.1074, 0.4773, 0.7747], ["C", "2a", 0.1507, 0.9248, 0.1375], ["C", "2a", 0.1728, 0.8129, 0.5475], ["C", "2a", 0.1776, 0.8017, 0.1915], ["C", "2a", 0.2652, 0.2301, 0.5226], ["C", "2a", 0.2809, 0.9691, 0.0772], ["C", "2a", 0.3195, 0.7877, 0.775], ["C", "2a", 0.3266, 0.7259, 0.1849], ["C", "2a", 0.3564, 0.3613, 0.3686], ["C", "2a", 0.3988, 0.1009, 0.359], ["C", "2a", 0.4313, 0.8935, 0.0716], ["C", "2a", 0.454, 0.772, 0.1253], ["O", "2a", 0.0055, 0.077, 0.681], ["O", "2a", 0.2273, 0.8162, 0.4643], ["O", "2a", 0.2883, 0.2436, 0.6218], ["O", "2a", 0.2636, 0.2409, 0.9175], ["O", "2a", 0.3925, 0.077, 0.8519], ["O", "2a", 0.4369, 0.4566, 0.3693], ["O", "2a", 0.4608, 0.7708, 0.8391], ["O", "2a", 0.4872, 0.5268, 0.644], ["Se", "2a", 0.0296, 0.583, 0.627], ["Se", "2a", 0.0706, 0.277, 0.1748]], "relaxed_in": "r²SCAN+rVV10", "before_relaxation": {"source": "a measured one from the Crystallography Open Database", "space_group": "P2_1", "cell": {"a": 7.717, "b": 10.533, "c": 11.997, "beta": 104.19}, "sites": [["N", "2a", 0, 0, 0.14], ["N", "2a", 0.4093, 0.1955, 0.8814], ["H", "2a", 0.0174, 0.1141, 0.0138], ["H", "2a", 0.0915, 0.3927, 0.7535], ["H", "2a", 0.0941, 0.7788, 0.2304], ["H", "2a", 0.1597, 0.6305, 0.9464], ["H", "2a", 0.2254, 0.4984, 0.8118], ["H", "2a", 0.2626, 0.0463, 0.046], ["H", "2a", 0.333, 0.6553, 0.2209], ["H", "2a", 0.4958, 0.422, 0.9629], ["Fe", "2a", 0.097, 0.8008, 0.6864], ["Fe", "2a", 0.2219, 0.2161, 0.3648], ["C", "2a", 0.0316, 0.6187, 0.9192], ["C", "2a", 0.0524, 0.9674, 0.6923], ["C", "2a", 0.1006, 0.4814, 0.7759], ["C", "2a", 0.1513, 0.9266, 0.1389], ["C", "2a", 0.1643, 0.8149, 0.5543], ["C", "2a", 0.176, 0.8082, 0.191], ["C", "2a", 0.257, 0.2272, 0.516], ["C", "2a", 0.2765, 0.9672, 0.0815], ["C", "2a", 0.3148, 0.787, 0.7801], ["C", "2a", 0.3182, 0.7345, 0.1854], ["C", "2a", 0.3464, 0.3572, 0.3651], ["C", "2a", 0.3916, 0.1015, 0.3569], ["C", "2a", 0.4208, 0.8933, 0.0757], ["C", "2a", 0.4396, 0.7766, 0.1277], ["O", "2a", 0.016, 0.0727, 0.6928], ["O", "2a", 0.2134, 0.8204, 0.4724], ["O", "2a", 0.2821, 0.2394, 0.6139], ["O", "2a", 0.2874, 0.2423, 0.9145], ["O", "2a", 0.4179, 0.0821, 0.856], ["O", "2a", 0.4238, 0.45, 0.3667], ["O", "2a", 0.4527, 0.771, 0.8401], ["O", "2a", 0.4975, 0.5313, 0.6448], ["Se", "2a", 0.0295, 0.5864, 0.6342], ["Se", "2a", 0.0714, 0.2727, 0.173]]}}, "values": {"formation_energy_eV_per_atom": -0.317, "energy_above_hull_meV_per_atom": 366, "cohesive_energy_eV_per_atom": 5.16, "band_gap_eV": 1.98, "gap_is_direct": false, "least_direct_gap_eV": 2.01, "density_g_per_cm3": 2.28, "volume_Å3_per_atom": 12.15, "magnetic_order": "none", "covalent_groups_of_non_metals_per_formula_unit": {"C8H8N2O2Se2": 1, "CO": 6}, "dimensions_of_bonding": 0, "is_polar": true, "nearest_neighbours_Å": {"H–C": 1.08, "C–O": 1.15, "N–O": 1.23, "N–C": 1.38, "Fe–C": 1.75, "C–Se": 2.01}, "neighbours": {"N1": "3 C (1 at 1.38 and 2 at 1.42 Å)", "N2": "2 O at 1.23 and 1.24 Å (123° apart) and 1 C at 1.43 Å", "H1, H2, H3, H4, H5, H6, H7 and H8": "1 C at 1.08 to 1.09 Å", "Fe1 and Fe2": "3 C at 1.75 to 1.77 Å, 2 Se at 2.37 to 2.40 Å and 1 Fe at 2.53 Å", "C1 and C3": "2 H at 1.08 to 1.09 Å (109 to 110° apart), 1 N at 1.42 Å and 1 Se at 2.01 to 2.02 Å (N–C–Se 116°)", "C2, C5, C7, C9, C11 and C12": "1 O at 1.15 Å and 1 Fe at 1.75 to 1.77 Å (O–C–Fe 176 to 178°)", "C4 and C14": "1 N at 1.38 to 1.43 Å and 2 C at 1.39 to 1.41 Å", "C6, C8, C10 and C13": "1 H at 1.08 Å and 2 C at 1.37 to 1.41 Å (C–C–C 120 to 121°)", "O1, O2, O3, O6, O7 and O8": "1 C at 1.15 Å", "O4 and O5": "1 N at 1.23 to 1.24 Å", "Se1 and Se2": "1 C at 2.01 to 2.02 Å and 2 Fe at 2.37 to 2.40 Å"}, "lowest_mixture_of_other_formulas": [{"formula": "NH4HCO3", "space_group": "Pccn", "share_of_atoms": 0.417, "formation_energy_eV_per_atom": -0.965, "structure_is_from": "the Materials Project"}, {"formula": "C", "share_of_atoms": 0.333}, {"formula": "Fe2O3", "space_group": "R-3c", "share_of_atoms": 0.139, "formation_energy_eV_per_atom": -1.735, "structure_is_from": "the Materials Project"}, {"formula": "C3H3O3N3", "space_group": "C2/c", "share_of_atoms": 0.056, "formation_energy_eV_per_atom": -0.711, "structure_is_from": "the Materials Project"}, {"formula": "Se", "share_of_atoms": 0.056}], "energy_above_that_mixture_meV_per_atom": 366}, "measured": ["Measured at 298 K: a = 7.717 Å, b = 10.533 Å, c = 11.997 Å and β = 104.19° (Gao et al., Dalton Transactions, 2008; COD 7003608). The relaxed volume is 7.4% smaller. In the measured cell, the relaxed fractional coordinates put every atom but H within 0.20 Å of its measured place, and every H within 0.29 Å. A measured place of H is often rough, above all where it was found with X-rays, which hardly see H and put it too near the atom that it is bonded to."], "notes_on_the_results": {"notes": ["DFT reaches this structure both by itself and after a learned potential has taken the relaxation's first steps. No distortion of lower symmetry was looked for, except any that an order of spins or orbitals brings, so the crystal may be unstable against one.", "Its volume ends 7% smaller than in the measured structure from which it began. The calculation leaves out thermal and zero-point expansion.", "The strongest bonds, judged by their lengths, form separate Fe₂C₁₄O₈N₂H₈Se₂ groups, and the shortest contact between those is H–O at 2.29 Å. Between atoms other than H it is O–O at 2.93 Å.", "The formation energy is relative to N₂ molecules, H₂ molecules, ferromagnetic bcc Fe, graphite, O₂ molecules and trigonal Se.", "No moments survive from a start with parallel spins.", "The band gap is indirect, from the zone-boundary point k = (0, 0, 0.5) to the zone-boundary point k = (0.5, 0, 0). The least direct gap lies at the zone-boundary point k = (0.5, 0, 0). Here k is in the reciprocal axes of the conventional cell.", "In our tests on crystals of molecules, so narrow a gap in r²SCAN+rVV10 was typically 40 to 50% narrower than HSE06's."]}, "run_times": {"relaxation_and_ground_state": ["The learned potential PET-OMat, first guess at the structure, which DFT may not use (72 atoms): 38 s on 4 vCPUs (AMD EPYC).", "r²SCAN+rVV10 single point, 2 runs (72 atoms, 12 k-points, spin-polarised): 33 to 49 s each on 16 vCPUs (Intel Xeon).", "r²SCAN+rVV10 relaxation, 4 runs (72 atoms): from 22 s (12 k-points, 2 steps) to 99 s (12 k-points, 13 steps) on 16 vCPUs (Intel Xeon), summing to 4.0 min.", "r²SCAN+rVV10 single point with band energies, 2 runs (72 atoms, 12 k-points): 50 s (bands at 33 k-points) and 1.7 min (bands at 56 k-points) on 16 vCPUs (Intel Xeon).", "Together these used 2.1 vCPU-hours."]}}